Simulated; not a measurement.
{"formula": "LaOCl", "space_group": "P4/nmm", "property": "the gap and the moments in a hybrid functional", "method": {"name": "a hybrid functional, starting from the crystal as relaxed in r²SCAN", "program": "dft", "settings": {"hybrid": "r2SCAN0"}, "run_in": "r²SCAN0", "as_run": ["The DFT code calculated the crystal as relaxed in r²SCAN, with no atom moved, in r²SCAN0, which has 25% exact exchange at every range, with the rest of exchange and correlation from r²SCAN."], "in_general": "Bands and any moments are made self-consistent in the hybrid from the ground state's magnetic order, with atoms held and without spin–orbit coupling. The less a crystal screens, the more exact exchange it needs. In our tests against 125 nonmagnetic solids' measured gaps, HSE06 was mostly nearer where PBE0 gave under 5 eV, which averaged 0.5 too wide. PBE0 was nearer above. Beyond 6.5 eV both fell short. The DFT code gives the levels and the moments, and our own scripts find the band edges among them."}, "notes": ["The DFT code calculated the crystal as relaxed in r²SCAN, with no atom moved, in r²SCAN0, which has 25% exact exchange at every range, with the rest of exchange and correlation from r²SCAN."], "structure": {"origin_choice": 2, "cell": {"a": 4.119, "c": 6.947}, "sites": [["La", "2c", 0.25, 0.25, 0.1744], ["O", "2a", 0.75, 0.25, 0], ["Cl", "2c", 0.25, 0.25, 0.6317]], "relaxed_in": "r²SCAN", "starting_structure": "a measured one from the Crystallography Open Database"}, "values": {"band_gap_by_r²SCAN0_in_eV": 6.75}, "notes_on_the_results": {"notes": ["Band gap (r²SCAN0): 6.75 eV, direct, at Γ. r²SCAN's own gap is 4.56 eV, and direct."]}, "run_times": {"this_calculation": ["r²SCAN0 single point with band energies (6 atoms, 75 k-points, bands at 7 k-points): 12 s on 16 vCPUs (Intel Xeon)."]}}